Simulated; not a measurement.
{"formula": "K2HgSnO4", "space_group": "C2", "property": "band gap", "method": {"name": "HSE06, without phonons or spin–orbit coupling, but for the values that name the coupling", "program": "dft", "known_error": "In our tests on 31 oxides and halides of Zn, Cd, Ga, In, Ge, Sn or Sb, HSE06's gap was nearly always narrower than the measured one, by 0.55 eV on average."}, "notes": ["HSE06's band edges were sought on its k-mesh, at points where the ground state's bands lie at or near their edges, and where its own levels pointed to a narrower gap. So a place that symmetry doesn't fix is usually taken from those bands, and is only rough.", "The change that spin–orbit coupling makes to the gap is from HSE06 made self-consistent with it.", "Coordinates of k are in the reciprocal axes of the conventional cell."], "values": {"band_gap_eV": 2.72, "gap_type": "indirect", "valence_top_at": "near k = (0.98, 0, −0.18)", "conduction_bottom_at": "Γ", "least_direct_gap_eV": 3.31, "least_direct_gap_at": "Γ", "band_gap_with_spin_orbit_eV": 2.69, "least_direct_gap_with_spin_orbit_eV": 3.32}, "structure": {"cell": {"a": 8.119, "b": 7.624, "c": 6.022, "beta": 130.67}, "sites": [["K", "2a", 0, 0, 0], ["K", "2b", 0, 0.2272, 0.5], ["Hg", "2a", 0, 0.5085, 0], ["Sn", "2b", 0, 0.7021, 0.5], ["O", "4c", 0.1657, 0.5384, 0.4449], ["O", "4c", 0.2138, 0.8029, 0.8865]], "relaxed_in": "r²SCAN", "starting_structure": "a calculated one from the Alexandria database"}, "ground_state": {"method": "r²SCAN", "program": "dft", "energy_above_hull_meV_per_atom": 82, "band_gap_eV": 1.8, "band_gap_with_spin_orbit_eV": 1.77, "magnetic_order": "none"}, "run_times": {"this_property": ["HSE06 single point with band energies, 2 runs (8 atoms): 10 s (3×3×3 k-mesh, bands at 1 k-point) and 16 s (60 k-points, bands at 5 k-points) on 16 vCPUs (Intel Xeon).", "HSE06+SOC single point with band energies (8 atoms, 3×3×3 k-mesh, bands at 1 k-point): 54 s on 16 vCPUs (Intel Xeon).", "Together these used 21 vCPU-minutes."]}}